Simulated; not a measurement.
{"formula": "La2GaAlO6", "space_group": "C2/m", "property": "effective masses", "method": {"name": "r²SCAN without spin–orbit coupling or phonons, as the bare bands' conductivity masses, averaged over each edge's carriers at 300 K", "program": "The DFT code and BoltzTraP2 26.3.1", "known_error": "In our tests against HSE06 with spin–orbit coupling, r²SCAN's mean masses were 8% off for the electrons of 12 semiconductors and 13% off for the holes of nine, which were mostly too light."}, "notes": ["A carrier's mass is the harmonic mean over directions.", "The distance to the next band is the least at one k-point, among the states within 0.1 eV of the edge.", "Coordinates of k are in the reciprocal axes of the conventional cell.", "The remaining notes are on the crystal's structure and ground state.", "The gap in r²SCAN is typically 20 to 30% too narrow, by our tests."], "values": {"electron_mass_mₑ": 0.75, "electron_masses_by_direction_mₑ": {"along b": 0.65, "at 13° from a": 0.78, "at 13° from the normal to the ab plane": 0.86}, "electron_density_of_states_mass_mₑ": 0.73, "effective_density_of_conduction_states_at_300_K_per_cm3": 1.6e+19, "conduction_bottom_at": "Γ", "distance_to_the_next_conduction_band_eV": 0.46, "hole_mass_mₑ": 1.7, "hole_masses_by_direction_mₑ": {"along b": 1.3, "at 2° from the normal to the bc plane": 1.8, "at 2° from c": 2.2}, "hole_density_of_states_mass_mₑ": 4.0, "effective_density_of_valence_states_at_300_K_per_cm3": 2e+20, "valence_top_at": "zone-boundary point k = (0.5, 0.5, −0.5)", "distance_to_the_next_valence_band_eV": 0.11}, "structure": {"cell": {"a": 9.402, "b": 5.424, "c": 5.46, "beta": 125.44}, "sites": [["La", "4i", 0.2499, 0, 0.747], ["Ga", "2a", 0, 0, 0], ["Al", "2d", 0, 0.5, 0.5], ["O", "4i", 0.2546, 0, 0.1967], ["O", "8j", 0.0304, 0.2542, 0.2853]], "relaxed_in": "r²SCAN", "starting_structure": "a calculated one from the Alexandria database"}, "ground_state": {"method": "r²SCAN", "program": "dft", "energy_above_hull_meV_per_atom": 4, "magnetic_order": "none"}, "notes_on_the_results": {"notes": ["The remaining notes are on the crystal's structure and ground state.", "The crystal's relaxation began in space group P2_1/c with 20 atoms in the primitive cell, and ended within 0.03 Å of the higher symmetry of space group C2/m."]}, "run_times": {"this_property": ["r²SCAN single point with band energies (10 atoms, 72 k-points, bands at 150 k-points): 14 s on 4 vCPUs (AMD EPYC).", "r²SCAN single point with band energies, 4 runs (10 atoms, 72 k-points): from 8 s (bands at 299 k-points) to 10 s (bands at 320 k-points) on 16 vCPUs (AMD EPYC), summing to 35 s.", "BoltzTraP2, band interpolation and Boltzmann transport (10 atoms, 6 bands, 670 irreducible k-points): 14 s on 4 vCPUs (AMD EPYC).", "Together these used 11 vCPU-minutes."]}}